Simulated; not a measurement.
{"guest": "H", "face": "Ru(10-11)", "about": "H on the face and between the atoms under it. That bears on whether it gathers at the face of a growing film of Ru, or is buried in it. The face was cut from the crystal with a = 2.71, c = 4.28 Å.", "coverage": "10 H atoms in the cell, or 15.1 on each nm². One goes under the face while the others stay on their sites.", "method": "Plane-wave PAW DFT in VASP 6.6.1, with its usual datasets at 450 eV. rev-vdW-DF2 made the structures, from the proposals of the learned potential PET-MAD. RPBE, BEEF-vdW and r²SCAN+rVV10 are single points on those, with all lengths scaled to each one's own lattice. The face is an ideal one, in a small cell with no other defect, and energies are electronic unless they say otherwise. The slab is Ru60, 10.5 Å thick with its lowest 20 atoms held, in a cell of 0.66 nm² by 24.1 Å. Its k-mesh is 3×3 for structures and 4×4 shifted for energies, which are extrapolated from a Gaussian smearing of 0.2 eV, and have a dipole correction. The slab's runs have no spin, and each state was tested for a magnet from one start in rev-vdW-DF2. Against rev-vdW-DF2's, lengths are +0.9% in RPBE, +0.8% in BEEF-vdW, -0.3% in r²SCAN+rVV10. A depth is measured from the surface that a ball of radius 4 Å traces as it rolls over the film's nuclei. An atom is on the face where that is negative, shallow down to 2.15 Å, and deep from there to 4.3 Å.", "search": "PET-MAD relaxed 64 layers on the lone atom's sites, and DFT 3 of them. The layer is the lowest whose atoms all stay apart and on the face. The atom that goes under is PET-MAD's most weakly bound, among those whose removal moves no other by over 0.9 Å, if there are any. PET-MAD relaxed 480 starts of that atom, on the face and under it, and found 55 minima that leave the other atoms on their sites. DFT relaxed the lowest few of each zone, and also started in up to three shallow holes where PET-MAD has no minimum. A zone's state is the lowest that ended there. Any structure in which whole planes of the film had slid was set aside, even if lower, since these values are for the unfaulted film. PET-MAD then tried 96 bands between near minima, and 48 pushes of the atom. A top is the highest saddle that DFT converged on the lowest route that was found between two states, and was followed down on both sides. A route may begin at any site on the face whose depth is less than −0.8 Å, since moves along the face are taken to be easier. A lower state or route may exist, and a hop this near the face needn't have the bulk's barrier.", "known_errors": ["Our check against measurements, mostly quoted ones, had only lone atoms in pure metals, with no halogen and only two on a lattice site. It added the interstitials' zero-point energies. For the deepest H's energy against the enthalpy of solution in the bulk, in 14 cases (H), rev-vdW-DF2 was off by a mean 0.11 eV (24% of their mean size), and by 21% in the changes between them, which met our mark. The first figure is 42% in RPBE, 52% in BEEF-vdW and 23% in r²SCAN+rVV10. For the face's state against the deepest, beside the enthalpy of segregation, in 15 cases (C, S, Si and H), rev-vdW-DF2 was off by a mean 0.29 eV (23% of their mean size), and by 56% in the changes between them, which missed our mark. The first figure is 25% in RPBE, 25% in BEEF-vdW and 30% in r²SCAN+rVV10. Those on a lattice site were off by 0.70 eV (50%) and 0.75 eV (79%), against measurements that we had marked beforehand as weak.", "For the barriers against measured ones, most of which are of diffusion in the bulk and were set beside the inner hop's, in 15 cases (C, H, N and O), rev-vdW-DF2 was off by a mean 0.24 eV (18% of their mean size), and by 34% in the changes between them, which missed our mark. The first figure is 17% in RPBE, 19% in BEEF-vdW and 19% in r²SCAN+rVV10.", "In random samples, the differences between a case's states and tops moved by a mean 0.01 eV (1% of their mean size) and at most 0.10 eV, in 174 cases, with two more k-points each way in rev-vdW-DF2. Lone atoms' formation energies then moved by a mean 0.01 eV (1% of their mean size) and at most 0.14 eV, in 171 cases. The Bader charges' grid wasn't tested.", "Our DFT code, a second code with its own datasets, differed on the energies between states and tops by a mean 0.02 eV (1% of their mean size) and at most 0.14 eV, in 122 cases, and in r²SCAN+rVV10 by a mean 0.02 eV (1% of their mean size) and at most 0.15 eV, in 122 cases. It didn't repeat the formation energies.", "On lattice sites, a larger slab moved those differences in rev-vdW-DF2 by a mean 0.11 eV (13% of their mean size) and at most 0.53 eV, in 18 cases, and the formation energies by a mean 0.09 eV (5% of their mean size) and at most 0.59 eV, in 20 cases.", "Between the atoms, a larger slab moved those differences in rev-vdW-DF2 by a mean 0.08 eV (4% of their mean size) and at most 0.37 eV, in 9 cases, and the formation energies by a mean 0.05 eV (4% of their mean size) and at most 0.20 eV, in 9 cases.", "With three times the starts, on the same potential, 1 of 119 states and 1 of 15 tops were new or over 0.05 eV lower."], "states": {"on the face": {"mean_formation_energy_eV": {"from": "½ H2, in the gas", "rev-vdW-DF2": -0.53, "RPBE": -0.39, "BEEF-vdW": -0.34, "r²SCAN+rVV10": -0.62, "range": "0.28 eV, 60% of their mean size", "signs": "agree"}, "in_rev-vdW-DF2": {"depth_Å": -1.4, "height_over_the_clean_face's_outermost_atoms_Å": 0.91, "nearest_neighbours_Å": {"Ru": [1.89, 1.89, 1.91]}, "nearest_other_guest_Å": 2.5, "bader_charge_e": -0.2, "largest_move_of_a_film_atom_Å": 0.06, "strain_energy_of_the_film_without_its_guests_on_the_structures_mesh_eV": 0.17, "wavenumbers_cm-1": "720 808 1194", "it_and_its_neighbours_Å": "H 0.00 0.00 0.91; Ru -1.42 0.35 -0.28; Ru 0.78 -1.23 -0.28; Ru 0.99 1.38 0.04; H 2.49 1.14 1.00; H -2.20 1.58 0.92; H -3.66 -0.45 1.00; H 2.20 -1.58 0.91; H -1.75 -4.75 0.91; H -1.46 -2.03 1.00; H 0.29 2.72 1.00; H 0.74 -3.61 1.00; H 1.75 4.75 0.92"}}, "shallow": {"energy_over_that_on_the_face_eV": {"rev-vdW-DF2": 0.86, "RPBE": 0.79, "BEEF-vdW": 0.79, "r²SCAN+rVV10": 0.88, "range": "0.09 eV, 11% of their mean size", "signs": "agree"}, "in_rev-vdW-DF2": {"depth_Å": 0.7, "height_over_the_clean_face's_outermost_atoms_Å": -1.01, "nearest_neighbours_Å": {"Ru": [1.86, 1.86, 1.88, 1.95, 2.0, 2.0]}, "nearest_other_guest_Å": 2.46, "bader_charge_e": -0.18, "largest_move_of_a_film_atom_Å": 0.12, "strain_energy_of_the_film_without_its_guests_on_the_structures_mesh_eV": 0.39, "wavenumbers_cm-1": "926 998 1075", "it_and_its_neighbours_Å": "H 0.00 0.00 -1.01; Ru -0.77 1.29 0.09; Ru 1.47 -0.33 0.09; Ru -1.00 -1.39 -0.22; Ru 0.98 1.37 -1.99; Ru -1.48 0.30 -2.31; Ru 0.76 -1.31 -2.31; H -1.08 -3.78 1.04; H 2.67 -3.32 0.93; H -1.52 2.59 1.06; H -3.99 1.47 0.93; H 0.44 -1.71 0.94; H 1.04 1.45 0.68; H -3.24 -2.23 1.04; H 2.93 -0.62 1.06; H -1.76 -0.13 0.94"}}, "deep": {"energy_over_that_on_the_face_eV": {"rev-vdW-DF2": 0.78, "RPBE": 0.72, "BEEF-vdW": 0.73, "r²SCAN+rVV10": 0.8, "range": "0.08 eV, 11% of their mean size", "signs": "agree"}, "in_rev-vdW-DF2": {"depth_Å": 2.84, "height_over_the_clean_face's_outermost_atoms_Å": -3.17, "nearest_neighbours_Å": {"Ru": [1.93, 1.93, 1.93, 1.94, 1.95, 1.97]}, "nearest_other_guest_Å": 4.4, "bader_charge_e": -0.18, "largest_move_of_a_film_atom_Å": 0.08, "strain_energy_of_the_film_without_its_guests_on_the_structures_mesh_eV": 0.27, "wavenumbers_cm-1": "805 923 926", "it_and_its_neighbours_Å": "H 0.00 0.00 -3.17; Ru 1.01 1.40 -4.02; Ru 0.78 -1.28 -4.39; Ru -1.47 0.34 -4.38; Ru -0.79 1.26 -1.92; Ru 1.44 -0.36 -1.91; Ru -1.02 -1.42 -2.27; H 3.33 -2.31 1.05; H -1.28 -1.83 0.94; H -2.77 -3.84 0.98; H 0.42 2.95 0.94; H -3.51 -0.24 0.95; H -2.87 2.96 0.62; H 1.15 -0.75 1.06; H -1.04 0.87 1.02; H 2.64 1.34 0.94"}}}, "barriers": {"rates": "By transition-state theory for one atom, at kT/h over the highest in free energy of the top and the two states, with no tunnelling or count of equivalent paths. Only that atom vibrates, harmonically and as in rev-vdW-DF2, with modes under 50 cm⁻¹ raised to that. At a top it has the two modes across its own motion.", "°C": [200, 300, 400], "from the face to the shallow state": {"route": "PET-MAD's route has 5 saddles, of which DFT tried the highest 2. DFT tried the tops of 3 routes.", "inward": {"barrier_eV": {"rev-vdW-DF2": 1.31, "RPBE": 1.22, "BEEF-vdW": 1.21, "r²SCAN+rVV10": 1.34, "range": "0.13 eV, 10% of their mean size"}, "rev-vdW-DF2_zero_point_change_to_the_top_eV": 0.06, "rev-vdW-DF2_prefactor_at_300_°C_per_s": "8.4e+12", "log10_rate_constant_per_s": {"rev-vdW-DF2": [-1.7, 0.9, 2.7], "RPBE": [-0.7, 1.7, 3.3], "BEEF-vdW": [-0.7, 1.7, 3.4], "r²SCAN+rVV10": [-2.1, 0.6, 2.4], "range": [1.4, 1.1, 1.0]}}, "outward": {"barrier_eV": {"rev-vdW-DF2": 0.45, "RPBE": 0.42, "BEEF-vdW": 0.42, "r²SCAN+rVV10": 0.46, "range": "0.04 eV, 9% of their mean size"}, "rev-vdW-DF2_zero_point_change_to_the_top_eV": 0.05, "rev-vdW-DF2_prefactor_at_300_°C_per_s": "9.4e+12", "log10_rate_constant_per_s": {"rev-vdW-DF2": [7.7, 8.6, 9.3], "RPBE": [7.9, 8.8, 9.5], "BEEF-vdW": [7.9, 8.8, 9.5], "r²SCAN+rVV10": [7.5, 8.5, 9.2], "range": [0.4, 0.3, 0.3]}}, "top_in_rev-vdW-DF2": {"depth_Å": -0.25, "height_over_the_clean_face's_outermost_atoms_Å": -0.11, "nearest_neighbours_Å": {"Ru": [1.64, 1.64, 1.71], "H": [2.07, 2.07]}, "nearest_other_guest_Å": 2.07, "bader_charge_e": -0.23, "largest_move_of_a_film_atom_Å": 0.19, "strain_energy_of_the_film_without_its_guests_on_the_structures_mesh_eV": 0.46, "wavenumbers_cm-1": "1655 2101", "it_and_its_neighbours_Å": "H 0.00 0.00 -0.11; Ru 1.60 -0.32 0.07; Ru -0.81 1.42 0.07; Ru -0.99 -1.38 -0.26; H 0.48 -1.74 0.90; H -1.81 -0.10 0.91; H -1.08 -3.78 1.08; H 2.68 -3.28 0.91; H -1.54 2.75 1.06; H -3.96 1.50 0.91; H 2.19 3.05 0.92; H -3.24 -2.22 1.08; H 3.10 -0.58 1.06"}, "minima_on_its_two_sides_in_rev-vdW-DF2": {"outer": {"is": "with a further guest on another site", "depth_Å": -1.39, "eV_against_the_top_on_the_structures_mesh": -1.3}, "inner": {"is": "with a further guest on another site", "depth_Å": 0.7, "eV_against_the_top_on_the_structures_mesh": -0.4}}}, "from the shallow state to the deep state": {"route": "PET-MAD's route has 8 saddles, of which DFT tried the highest 4. DFT tried the tops of 3 routes.", "inward": {"no_single_barrier_or_rate": "In rev-vdW-DF2 on the structures' mesh, the route passes a minimum 0.86 eV under this state, at a depth of -1.4 Å, from which it has to climb 1.36 eV. That minimum would hold the atom, and the top's height wouldn't give the time that this way takes.", "top_over_this_state_eV": {"rev-vdW-DF2": 0.5, "RPBE": 0.47, "BEEF-vdW": 0.49, "r²SCAN+rVV10": 0.52, "range": "0.05 eV, 10% of their mean size"}}, "outward": {"no_single_barrier_or_rate": "In rev-vdW-DF2 on the structures' mesh, the route passes a minimum 0.79 eV under this state, at a depth of -1.4 Å, from which it has to climb 1.28 eV. That minimum would hold the atom, and the top's height wouldn't give the time that this way takes.", "top_over_this_state_eV": {"rev-vdW-DF2": 0.57, "RPBE": 0.55, "BEEF-vdW": 0.55, "r²SCAN+rVV10": 0.6, "range": "0.05 eV, 9% of their mean size"}}, "top_in_rev-vdW-DF2": {"depth_Å": 1.03, "height_over_the_clean_face's_outermost_atoms_Å": -1.36, "nearest_neighbours_Å": {"Ru": [1.65, 1.7, 1.7]}, "nearest_other_guest_Å": 2.9, "bader_charge_e": -0.19, "largest_move_of_a_film_atom_Å": 0.22, "strain_energy_of_the_film_without_its_guests_on_the_structures_mesh_eV": 0.62, "wavenumbers_cm-1": "1625 1830", "it_and_its_neighbours_Å": "H 0.00 0.00 -1.36; Ru 0.63 0.87 -0.11; Ru 0.82 -1.34 -2.00; Ru -1.54 0.35 -2.00; H -1.70 -0.04 1.04; H 2.07 0.44 1.00; H 0.52 -1.59 1.00; H -1.94 -2.65 0.94; H -0.22 2.08 1.00; H 3.06 -2.65 0.62; H -3.85 1.53 1.05; H 2.31 3.20 0.97; H 0.23 -4.31 0.93"}, "minima_on_its_two_sides_in_rev-vdW-DF2": {"outer": {"is": "shallow", "depth_Å": 0.63, "eV_against_the_top_on_the_structures_mesh": -0.22}, "inner": {"is": "shallow", "depth_Å": 1.72, "eV_against_the_top_on_the_structures_mesh": -0.48}}}}, "doubts": ["Some of these results are doubtful; see the notes after them."], "notes_on_the_results": {"doubts": ["The shallow state has a close rival in its zone, which is 0.03 eV lower in rev-vdW-DF2 on the structures' mesh."]}, "run_times": ["rev-vdW-DF2 single points on a crystal at several volumes in VASP (2 atoms): 370 s on 16 vCPUs (AMD EPYC).", "RPBE single points on a crystal at several volumes in VASP (2 atoms): 45 s on 16 vCPUs (AMD EPYC).", "BEEF-vdW single points on a crystal at several volumes in VASP (2 atoms): 384 s on 16 vCPUs (AMD EPYC).", "r²SCAN+rVV10 single points on a crystal at several volumes in VASP (2 atoms): 132 s on 16 vCPUs (AMD EPYC).", "a search with the learned potential PET-MAD, 9 runs (60 to 70 atoms): 13 to 2,333 s each on 16 vCPUs (AMD EPYC, Intel Xeon).", "rev-vdW-DF2 relaxation of a slab in VASP, with the learned potential PET-MAD choosing the steps, 25 runs (60 to 70 atoms): 1,267 to 5,547 s each on 16 vCPUs (AMD EPYC, Intel Xeon).", "rev-vdW-DF2 single point on a slab in VASP, with Bader's charges by critic2, 10 runs (60 to 70 atoms): 850 to 1,511 s each on 16 vCPUs (AMD EPYC, Intel Xeon).", "RPBE, BEEF-vdW and r²SCAN+rVV10 single points on a slab in VASP, 6 runs (60 to 70 atoms): 2,937 to 6,369 s each on 16 vCPUs (AMD EPYC, Intel Xeon).", "rev-vdW-DF2 test for spin in VASP (60 atoms): 2,128 s on 16 vCPUs (Intel Xeon).", "rev-vdW-DF2 test for spin, force constants of a guest, and single point without it in VASP, 6 runs (70 atoms): 4,106 to 8,469 s each on 16 vCPUs (AMD EPYC, Intel Xeon).", "rev-vdW-DF2 search for a saddle in VASP, with the learned potential PET-MAD choosing the steps, 11 runs (70 atoms): 2,637 to 4,300 s each on 16 vCPUs (AMD EPYC, Intel Xeon).", "rev-vdW-DF2 relaxations from a saddle's two sides in VASP, with the learned potential PET-MAD choosing the steps, 2 runs (70 atoms): 3,317 to 3,624 s each on 16 vCPUs (AMD EPYC).", "rev-vdW-DF2 relaxation of a molecule, and its single points in four functionals, in VASP (2 atoms): 132 s on 16 vCPUs (AMD EPYC)."]}